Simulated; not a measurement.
{"formula": "Sc4Ti2Ge3N3", "space_group": "C2/c", "property": "plasma frequency and Fermi velocity", "method": {"name": "r²SCAN", "program": "The DFT code and BoltzTraP2 26.3.1", "known_error": "In our tests on 28 metals, its plasma frequencies missed the measured ones by 13% in the median and were mostly too high, most of all in the magnets Fe and FeSn, at 1.7 and 2.6 times the measured."}, "notes": ["BoltzTraP2 interpolated the bands from 3383 irreducible k-points. The sums over the Fermi surface are at 300 K, without spin–orbit coupling. The plasma frequency is Drude's, unscreened. All electrons are taken to have one mean free path λ, which isn't calculated. Correlations that make electrons heavier are left out."], "values": {"plasma_frequency_eV": 2.33, "rms_fermi_velocity_1e5_m_per_s": 3.12, "resistivity_times_mean_free_path_1e-16_ohm_m2": 30.8, "lowest_plasma_frequency_eV": 1.72, "highest_plasma_frequency_eV": 2.7, "resistivity_times_mean_free_path_along_best_axis_1e-16_ohm_m2": 24.9, "resistivity_times_mean_free_path_along_worst_axis_1e-16_ohm_m2": 45.4}, "structure": {"cell": {"a": 9.542, "b": 5.52, "c": 13.528, "beta": 103.62}, "sites": [["Sc", "8f", 0.1149, 0.0795, 0.0939], ["Sc", "8f", 0.2167, 0.0852, 0.4061], ["Ti", "8f", 0.0579, 0.4157, 0.9201], ["Ge", "4e", 0, 0.8664, 0.25], ["Ge", "8f", 0.1417, 0.4423, 0.2492], ["N", "4c", 0.25, 0.25, 0], ["N", "8f", 0.0814, 0.2555, 0.4999]], "relaxed_in": "r²SCAN", "starting_structure": "a calculated one from the Open Quantum Materials Database"}, "ground_state": {"method": "r²SCAN", "program": "dft", "energy_above_hull_meV_per_atom": 66, "magnetic_order": "none"}, "notes_on_the_results": {"notes": ["The plasma frequency is 2.70 eV at 4° from a, 2.45 along b and 1.72 at 4° from the normal to the ab plane, with a root mean square of 2.33. On their own k-mesh, these sums have 0.31 states per eV and atom at the Fermi level.", "The resistivity times λ is 24.9 × 10⁻¹⁶ Ω m² at 2° from a, 28.4 along b and 45.4 at 2° from the normal to the ab plane, with a harmonic mean of 30.8."]}, "run_times": {"this_property": ["r²SCAN single point with band energies, 13 runs (24 atoms, 144 k-points): from 38 s (bands at 468 k-points) to 3.2 min (bands at 320 k-points) on 16 vCPUs, summing to 24 min.", "BoltzTraP2, band interpolation and Boltzmann transport, 4 runs (24 atoms): from 2 s (8 bands, 70 irreducible k-points) to 7 s (9 bands, 1,233 irreducible k-points) on 4 vCPUs (AMD EPYC), summing to 15 s.", "BoltzTraP2, band interpolation and Boltzmann transport (24 atoms, 9 bands, 3,383 irreducible k-points): 24 s on 32 vCPUs (AMD EPYC).", "Together these used 6.5 vCPU-hours."]}}